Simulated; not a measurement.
{"formula": "Cs2RbKI4", "space_group": "P2/m", "property": "effective masses", "method": {"name": "r²SCAN+rVV10 without spin–orbit coupling or phonons, as the bare bands' conductivity masses, averaged over each edge's carriers at 300 K", "program": "The DFT code and BoltzTraP2 26.3.1", "known_error": "In our tests against HSE06 with spin–orbit coupling, r²SCAN's mean masses were 8% off for the electrons of 12 semiconductors and 13% off for the holes of nine, which were mostly too light."}, "notes": ["A carrier's mass is the harmonic mean over directions.", "The distance to the next band is the least at one k-point, among the states within 0.1 eV of the edge.", "Spin–orbit coupling on its heavy atoms can change the masses markedly.", "The remaining notes are on the crystal's structure and ground state.", "The gap of a halide in r²SCAN+rVV10 is typically 25 to 35% too narrow, by our tests.", "With spin–orbit coupling a gap in r²SCAN+rVV10 is usually too narrow, so it needn't be nearer the real one than the gap without."], "structure": {"cell": {"a": 9.045, "b": 5.219, "c": 9.14, "beta": 109.23}, "sites": [["Cs", "1a", 0, 0, 0], ["Cs", "1e", 0.5, 0.5, 0], ["Rb", "1f", 0, 0.5, 0.5], ["K", "1g", 0.5, 0, 0.5], ["I", "2m", 0.2492, 0, 0.7309], ["I", "2n", 0.2627, 0.5, 0.2724]], "relaxed_in": "r²SCAN+rVV10", "starting_structure": "a calculated one from the Alexandria database"}, "values": {"electron_mass_mₑ": 0.35, "electron_masses_by_direction_mₑ": {"at 6° from the normal to the ab plane": 0.35, "across that direction": 0.36}, "electron_density_of_states_mass_mₑ": 0.35, "effective_density_of_conduction_states_at_300_K_per_cm3": 5.1e+18, "conduction_bottom_at": "Γ", "distance_to_the_next_conduction_band_eV": 0.33, "hole_mass_mₑ": 2.6, "hole_masses_by_direction_mₑ": {"along b": 2.5, "at 6° from the normal to the bc plane": 2.5, "at 6° from c": 2.6}, "hole_density_of_states_mass_mₑ": 4.5, "effective_density_of_valence_states_at_300_K_per_cm3": 2.4e+20, "valence_top_at": "Γ", "distance_to_the_next_valence_band_eV": 0.0}, "ground_state": {"method": "r²SCAN+rVV10", "program": "dft", "energy_above_hull_meV_per_atom": 26, "magnetic_order": "none"}, "run_times": {"this_property": ["r²SCAN+rVV10 single point with band energies, 6 runs (8 atoms, 32 k-points): from 6 s (bands at 80 k-points) to 15 s (bands at 264 k-points) on 16 vCPUs, summing to 70 s.", "BoltzTraP2, band interpolation and Boltzmann transport (8 atoms, 11 bands, 599 irreducible k-points): 22 s on 4 vCPUs (Intel Xeon).", "Together these used 20 vCPU-minutes."]}}